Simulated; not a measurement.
{"formula": "CsCeMnSe3", "space_group": "Cmcm", "property": "magnetic ordering temperature, exchange couplings and magnons", "method": {"name": "r²SCAN+rVV10 fit to collinear orders' energies, with a classical Monte Carlo", "program": "The DFT code and UppASD 6.0.2", "known_error": "On insulators in our tests, it came within a quarter of the measured ordering temperature for 8 of 17, and was mostly too high."}, "notes": ["These values belong to the calculated collinear order, which may well not be the real one, and another order would have others.", "The couplings are from the energies of collinear orders, with the relaxed crystal held. 14 runs were made, in cells of up to 24 atoms. The k-meshes have 24 to 81 points.", "The Curie–Weiss temperature is much rougher than an ordering temperature, and can have the wrong sign where couplings compete.", "For Cr, Mn, Fe and Ni, r²SCAN's couplings are about 1.2 to 2.2 times too strong (judging by Alaei et al., arXiv:2504.15764). Classical spins order too low, which partly hides that in the temperature.", "The remaining notes are on the crystal's structure and ground state.", "r²SCAN leaves the 4f electron of trivalent Ce at the Fermi level, which can make an insulator a metal. A partly filled 4f shell has several states in r²SCAN, and a calculation can end in one that is up to 0.1 eV per atom above the lowest.", "r²SCAN+rVV10 can choose the wrong magnetic order, or give one to a crystal that really has none."], "caution": "Some of these results are doubtful; see the notes after them.", "values": {"neel_temperature_K": null}, "structure": {"cell": {"a": 4.327, "b": 15.618, "c": 11.451}, "sites": [["Cs", "4c", 0, 0.2604, 0.25], ["Ce", "4a", 0, 0, 0], ["Mn", "4c", 0, 0.5396, 0.25], ["Se", "4c", 0, 0.9478, 0.25], ["Se", "8f", 0, 0.3778, 0.5639]], "relaxed_in": "r²SCAN+rVV10", "starting_structure": "a calculated one from the Open Quantum Materials Database"}, "ground_state": {"method": "r²SCAN+rVV10", "program": "dft", "energy_above_hull_meV_per_atom": 6, "magnetic_order": "antiferromagnetic"}, "notes_on_the_results": {"notes": ["Those differ slightly, which adds to the error of any difference between the runs, and can by itself fail a check.", "Because of the f moments of Ce, none of the figures below is given as a value.", "They are fitted to E = −Σ J e·e over pairs of unit vectors, so a positive J favours parallel spins. There are 8 couplings, out to 7.7 Å, which take in those of longer bonds. Of the couplings, 4 are too small to tell from none, and taken as none. The fit has no separate term for one bond within that reach, at 7.12 Å, so its coupling is either missing or taken in by others. The fit misses the energies by 0.15 meV per spin, where those energies span 26 meV per spin. The spins are Ce 1.0 and Mn 5.0 μB, by the orders' net moments. Spin–orbit coupling is left out, and the functional describes the f moments of Ce badly, so what follows may be far from the truth.", "The chief couplings in meV, each with the first atom's number of such neighbours and how their spins lie: Ce–Mn +1.9 (4 at 3.64 Å, half opposed); Mn–Mn −16.5 (2 at 4.33 Å, opposed), −3.5 (2 at 5.86 Å, parallel), −2.8 (4 at 7.28 Å, opposed).", "All of one atom's couplings add up to: Ce 0.00, Mn +37.3 meV. In such a sum each counts as positive where it favours this order. In the model, parallel spins lie 18 meV per spin above this order, with the structure held.", "Cooled in UppASD, the model ends in a spiral or canted state, 0.16 meV per spin below this order. That gain is 1.7% of the cooled state's energy. In that state the Ce–Mn pairs at 3.64 Å that are opposed in this order have a mean cosine of +0.09, and the Ce–Mn pairs at 3.64 Å that are parallel in this order have a mean cosine of +0.08. The gain is under twice what the fit misses its own energies by, so it doesn't show which state is really lower.", "In a classical Monte Carlo (UppASD) the cooled state orders at 44 K, against 144 K in mean field. That state isn't the collinear order that was calculated. In one direction its order has next to no stiffness, since its layers or chains are hardly coupled or since couplings cancel, and a lone layer or chain of such spins never quite orders. So the Monte Carlo's figure is only an estimate: the temperature at which the order spreads across the finite sample that was simulated, or across one of its layers. Whether and where the real crystal orders would depend on its anisotropy and on quantum fluctuations, which are left out. The Curie–Weiss temperature is −180 K for these classical spins.", "With the same couplings, quantum spins that all had one S would have mean-field and Curie–Weiss temperatures (S + 1)/S times as large as these classical ones. But the model's moments differ in size, and if the real spins do too, no such factor holds.", "The remaining notes are on the crystal's structure and ground state.", "Beside the open 4f shell of trivalent Ce, the gap in r²SCAN+rVV10 usually opens at the 4f levels, and one of this size was typically a third of HSE06's in our tests."]}, "run_times": {"this_property": ["r²SCAN+rVV10 single point, 5 runs (24 atoms, 24 k-points, spin-polarised): 16 to 88 s each on 16 vCPUs, summing to 3.0 min.", "r²SCAN+rVV10 single point, 9 runs (spin-polarised): from 29 s (12 atoms, 81 k-points) to 7.1 min (24 atoms, 24 k-points) on 16 vCPUs, summing to 21 min.", "UppASD, classical Heisenberg Monte Carlo temperature scan with the model's ground state (8 spins and 32 couplings per cell, supercells of some thousands of spins): 35 s on 16 vCPUs (AMD EPYC).", "Together these used 6.5 vCPU-hours."]}}